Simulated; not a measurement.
{"formula": "Li3PO4", "space_group": "Pmn2_1", "property": "doping limits", "method": {"name": "r²SCAN supercells of the charged native defects, at one k-point, corrected for their size, and set against HSE06's band edges", "program": "VASP 6.6.1, with our DFT code for the band edges and the permittivity, and pydefect 0.10.1 for the correction", "known_error": "Where two crystals' limits differed by 0.75 eV or more, the one with the lower value had reached the higher measured carrier density in 26 of 26 p-type pairs, mostly against three oxides, and 36 of 47 n-type ones, and in wide gaps the limits can be too hopeful by 0.7 eV or more."}, "notes": ["The limits are from vacancies of Li, P and O; the vacancy of a whole PO₄ ion; interstitial Li, P and O; the antisites O on Li, O on P, Li on O, P on O, P on Li and Li on P. Net charges are in brackets, with any spin. With its electrons paired, each is taken at its usual charges, or, if it has none, at growing charges of both signs, up to one that is too great for it, and beyond 4 only as far as its ions' full charges lead. Unpaired electrons are tried where one of those states has a level for them. A listed state needn't be the defect's stable one anywhere in the gap, and at a high charge may include carriers that the host traps beside it. No molecular ion was calculated as an interstitial. The supercell has 128 atoms, and its images lie 11.4 Å apart. There, at one mean-value k-point, away from Γ, VASP relaxed 131 defect structures with PBEsol, and then, with r²SCAN, each defect's best at each charge that it held. A relaxation stops, often at its first step in the second functional, once it is predicted to gain under 4 meV more in the first or 8 meV in the second, and that gain is counted. One that runs out of steps may have up to 50 meV left. The size correction (after Kumagai and Oba) uses a static permittivity of 5.0 to 5.7 by axis.", "A limit is the Fermi level at which the first of these native defects costs nothing, and says nothing of whether a dopant dissolves or is shallow.", "The remaining notes are on the crystal's structure and ground state.", "The gap in r²SCAN is typically 20 to 30% too narrow, by our tests."], "caution": "Some of these results are doubtful; see the notes after them.", "values": {"host_band_gap_eV": 8.01, "p_type_limit_above_valence_band_eV": 0.57, "n_type_limit_below_conduction_band_eV": 1.64, "growth_for_these_limits": "the best for each doping", "are_only_lower_bounds": true}, "structure": {"cell": {"a": 6.086, "b": 5.213, "c": 4.83}, "sites": [["Li", "2a", 0, 0.1581, 0], ["Li", "4b", 0.2473, 0.3272, 0.5009], ["P", "2a", 0, 0.8254, 0.509], ["O", "2a", 0, 0.1065, 0.4072], ["O", "2a", 0, 0.8198, 0.8285], ["O", "4b", 0.2082, 0.6865, 0.4026]], "relaxed_in": "r²SCAN", "starting_structure": "a measured one from the Crystallography Open Database"}, "ground_state": {"method": "r²SCAN", "program": "our DFT code", "energy_above_hull_meV_per_atom": 0, "magnetic_order": "none"}, "notes_on_the_results": {"notes": ["Aligned by the mean electrostatic potential, HSE06's valence-band top lies 0.87 eV below r²SCAN's, and its conduction-band bottom 0.32 eV above r²SCAN's, whose gap is 6.82 eV with the supercell's settings. The chemical potentials are bounded by the crystal's competing phases, calculated in our DFT code with r²SCAN at 0 K, and by O₂ at 1000 K and 1 bar, with free energies from CODATA and the NIST-JANAF tables. Any lower form of its own formula is ignored.", "p-type limit: 0.57 eV, counted from the valence-band top into the gap. With the Fermi level there, interstitial Li (+) costs nothing. This is in the growth that favours p-type doping most, with chemical potentials, counted from the elements at 0 K, of −3.63 eV for Li, −5.41 eV for P and −1.10 eV for O, in equilibrium with O₂ gas at 1000 K and 1 bar and solid Li₄P₂O₇ from the Materials Project.", "In that growth, with the Fermi level at the valence-band top, the formation energies, in the order in which the donors would pin it, are −0.57 eV for interstitial Li (+), −0.87 eV for the O vacancy (2+), −1.30 eV for P on Li (4+), −0.21 eV for Li on O (3+), −0.02 eV for the PO₄ vacancy (3+), 0.97 eV for P on Li (3+, spin 1/2), 3.32 eV for interstitial P (5+), 3.76 eV for P on O (5+), 1.71 eV for Li on O (2+, spin 1/2), 3.93 eV for interstitial P (4+, spin 1/2), 4.80 eV for P on O (4+, spin 1/2), 1.59 eV for the O vacancy (+, spin 1/2), 5.13 eV for P on O (3+), 3.43 eV for the PO₄ vacancy (2+, spin 1/2), 6.31 eV for O on P (2+, spin 1/2), 6.78 eV for P on O (2+, spin 1/2), 3.46 eV for O on Li (+), 3.62 eV for Li on O (+), 7.36 eV for O on P (+) and 8.80 eV for P on O (+). For a lower form of P on O (5+) there is only a rough estimate from PBEsol, by which it would pin the Fermi level later. Interstitial Li (+) has 6 O at 2.01 to 2.24 Å and 3 Li at 2.14 to 2.21 Å.", "n-type limit: 1.64 eV, counted from the conduction-band bottom into the gap. With the Fermi level there, the Li vacancy (−) costs nothing. This is in the growth that favours n-type doping most, with chemical potentials, counted from the elements at 0 K, of −0.78 eV for Li, −0.84 eV for P and −4.38 eV for O, in equilibrium with solid Li₂O from the Materials Project and solid Li₃P from the Materials Project.", "In that growth, with the Fermi level at the conduction-band bottom, the formation energies, in the order in which the acceptors would pin it, are −1.64 eV for the Li vacancy (−), −1.68 eV for Li on P (4−), −0.53 eV for interstitial O (2−), −0.10 eV for O on Li (3−), 0.36 eV for the P vacancy (5−), 0.18 eV for P on O (−), 2.22 eV for the P vacancy (4−, spin 1/2), 2.08 eV for P on O (3−), 1.57 eV for O on Li (2−, spin 1/2), 4.78 eV for O on P (5−), 2.69 eV for Li on O (2−, spin 1/2), 6.32 eV for O on P (4−, spin 1/2), 4.97 eV for Li on O (3−), 7.88 eV for O on P (3−), 2.82 eV for Li on O (−), 2.94 eV for interstitial O (−, spin 1/2), 5.04 eV for O on Li (−), 10.21 eV for O on P (2−, spin 1/2) and 14.28 eV for O on P (−). Where a defect costs more at a greater charge, by these energies it never takes that charge with the Fermi level in the gap. For O on P (7−) there is only a rough estimate from PBEsol, by which it would pin the Fermi level later. Around the Li vacancy (−), its 4 nearest O (at first 1.95 to 2.01 Å away) move about 0.2 Å outwards.", "HSE06 often falls short in a gap this wide. DD-RSH-CAM, a hybrid whose exact exchange follows the crystal's screening in r²SCAN, puts the band edges 10.9 eV apart, by our DFT code and without spin–orbit coupling. In oxides that is often 0.5 eV or more too wide. With its edges in place of HSE06's, the same defects would give a p-type limit of 2.66 eV and an n-type limit of 2.48 eV. That can't be trusted across so large a difference, but the limits from HSE06 are probably too hopeful.", "O on Li (3+), O on Li (2+), O on P (3+), P on O (7+) and P on O (6+) are left out, since each doesn't hold that charge here, and takes electrons from the valence band or from distant atoms. P on O (2−) is left out, since it doesn't hold that charge here, and gives electrons to the conduction band or to distant atoms. Li on P (3−) is left out, since it gave no energy, so a limit may in truth lie deeper in the gap. Whether a defect holds a charge was tested only in PBEsol or r²SCAN, so a state that is left out might be held with the Fermi level between r²SCAN's band edge and HSE06's. The p-type limit lies beyond r²SCAN's own band edge, so such a state could pin the Fermi level sooner.", "A self-trapped hole in the perfect crystal, which isn't counted here, costs nothing with the Fermi level 0.95 eV above the valence-band top, so by this method it pins the Fermi level there first."]}, "run_times": {"this_property": ["Our DFT code, r²SCAN single point (16 atoms, 72 k-points): 5 s on 4 vCPUs (AMD EPYC 9R45).", "Our DFT code, HSE06 single point with band energies (16 atoms, 36 k-points, bands at 4 k-points): 35 s on 16 vCPUs (AMD EPYC).", "Our DFT code, r²SCAN single point with band energies (16 atoms, 108 k-points, bands at 4 k-points): 9 s on 4 vCPUs (AMD EPYC).", "Our DFT code, r²SCAN DFPT Γ-point phonons, permittivity and Born charges with their ground state (16 atoms, 72 k-points, further k-points of its own for the field's response): 23 s on 16 vCPUs (AMD EPYC).", "pydefect, finite-size charge corrections, 169 runs: 1 to 4 s each on 4 vCPUs, summing to 6.1 min.", "Our DFT code, r²SCAN DFPT permittivity and Born charges with their ground state (16 atoms, 72 k-points, further k-points of its own for the field's response): 19 s on 4 vCPUs (Intel Xeon 6975P-C).", "Our DFT code, RPA@r²SCAN dielectric matrix at one q-point with its ground state (16 atoms, 4 k-points, 639 empty bands, 150 eV screening cutoff): 12 s on 16 vCPUs (AMD EPYC).", "Our DFT code, DD-RSH-CAM single point (16 atoms, 36 k-points): 17 s on 16 vCPUs (AMD EPYC).", "Our DFT code, DD-RSH-CAM's screened stand-in single point with band energies (16 atoms, 36 k-points, bands at 4 k-points): 31 s on 16 vCPUs (AMD EPYC).", "Its runs, timed or not, include those on the perfect crystal, and any on an element, but not those behind its hull of competing phases."]}}